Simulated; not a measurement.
{"formula": "Sn2MoO6", "space_group": "P4_2/mnm", "property": "effective masses", "method": {"name": "r²SCAN+U without spin–orbit coupling or phonons, as the bare bands' conductivity masses, averaged over each edge's carriers at 300 K", "program": "The DFT code and BoltzTraP2 26.3.1"}, "notes": ["A carrier's mass is the harmonic mean over directions.", "The distance to the next band is the least at one k-point, among the states within 0.1 eV of the edge.", "The masses are averaged over magnetic domains.", "Spin–orbit coupling on its heavy atoms can change the masses markedly.", "The moments are held in their order, which a real crystal may have lost at 300 K. Another order, even of nearly the same energy, can halve or double a heavy mass.", "These masses can depend strongly on the U, and with the same U two codes differed by a quarter in one of our tests. Real carriers in such a crystal may hop as small polarons, which are left out.", "The remaining notes are on the crystal's structure and ground state.", "The gap in r²SCAN+U may be too narrow, but a U on Mo or W can also open a gap in a crystal that is really a metal.", "r²SCAN+U can choose the wrong magnetic order, or give one to a crystal that really has none."], "caution": "Some of these results are doubtful; see the notes after them.", "values": {"electron_mass_mₑ": 24, "electron_masses_by_direction_mₑ": {"in the ab plane": 42, "along c": 12}, "electron_density_of_states_mass_mₑ": 15, "effective_density_of_conduction_states_at_300_K_per_cm3": 1.4e+21, "distance_to_the_next_conduction_band_of_its_spin_eV": 0.0, "hole_mass_mₑ": 5.7, "hole_masses_by_direction_mₑ": {"in the ab plane": 4.0, "along c": 39}, "hole_density_of_states_mass_mₑ": 7.4, "effective_density_of_valence_states_at_300_K_per_cm3": 5e+20, "distance_to_the_next_valence_band_of_its_spin_eV": 0.0}, "structure": {"cell": {"a": 4.725, "c": 9.626}, "sites": [["Sn", "4e", 0, 0, 0.3329], ["Mo", "2a", 0, 0, 0], ["O", "4f", 0.3011, 0.3011, 0], ["O", "8j", 0.3061, 0.3061, 0.3344]], "relaxed_in": "r²SCAN+U (U = 2.7 eV on Mo)", "starting_structure": "a calculated one from the Alexandria database"}, "ground_state": {"method": "r²SCAN+U", "program": "dft", "energy_above_hull_meV_per_atom": 17, "magnetic_order": "antiferromagnetic"}, "notes_on_the_results": {"notes": ["The magnetic cell is twice as large as the crystal's primitive cell. That folds the bands, so the next band can be the same one, brought from another wavevector."], "on_the_method": {"known_error": "We have no test on magnets or on bands as narrow as its electrons' and holes', whose masses depend strongly on the functional and the U, and whose real carriers often hop as small polarons."}}, "run_times": {"this_property": ["r²SCAN+U single point with band energies, 5 runs (36 atoms, 96 k-points, spin-polarised): from 89 s (bands at 28 k-points) to 12 min (bands at 320 k-points) on 16 vCPUs, summing to 30 min.", "BoltzTraP2, band interpolation and Boltzmann transport (36 atoms, 10 bands, 212 irreducible k-points): 4 s on 4 vCPUs (AMD EPYC).", "Together these used 8.0 vCPU-hours."]}}